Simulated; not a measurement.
{"material": "amorphous In₈₁Hf₁₉ oxide", "family": "amorphous oxide semiconductors", "design": {"base": "In", "second": "Hf", "second_percent": 19, "third": null, "third_percent": 0, "fourth": null, "fourth_percent": 0}, "nominal_atomic_percent": {"Hf": 7.32, "In": 31.21, "O": 61.46}, "method": "One cell of this glass, which learned potentials quenched from the melt and DFT then relaxed. One cell's values scatter about the glass's. Springs kept the hot anions from pairing. So fast a quench leaves more disorder than a real glass has, and the composition may really crystallise or unmix. VASP then calculated the cells in r²SCAN+rVV10 at one k-point, without spin. A cell counts as relaxed if no force is over 0.15 eV/Å. A learned potential proposes how the ions follow a strain or a field, and directions in which it slides are pinned. That can leave one cell's modulus a fifth too high. The moduli are Voigt's averages, an upper bound. Neighbours are counted within 1.32 times the cation's usual distance to its three nearest anions, and their means are over the cations. The mean bond length averages each kind of bond's median. The formation energy is from the elements' crystals and molecules, whose runs had their own cutoff and k-meshes, with no correction. The electrons' responses are plain r²SCAN's. ε∞ is from our DFT code, by perturbation theory on a 3×3×3 mesh, with the cells as VASP had relaxed them. The ions' part of κ is VASP's, with Born charges from a finite field at one k-point. The spectrum is VASP's, of independent electrons on a 3×3×3 mesh, with the empty bands raised by HSE06's shift. Tauc's line is fitted where α is 30,000 to 200,000 per cm, and no gap is given where it ends well below the cells' lowest transitions. The index is at 633 nm, from our DFT code's ε∞, with that spectrum's dispersion.", "check_against_measurements": {"summary": "Against measurements on dense films and bulk glasses of oxides and oxynitrides, this method's mean error, and its root-mean-square error in a change, were: density 1% low and 5% (45 cases); Young's modulus 18% low and 21% (29 cases); index 1% high and 3% (34 cases); dielectric constant κ 3% low and 37% (76 cases); Tauc gap 13% low and 23% (31 cases, and 1 with no value). Over amorphous materials of all sorts, they were 1% high and 2% for 50 bond lengths, and 1% high and 13% for 53 coordination numbers. No formation energy or thermal conductivity was compared. Those cases had ε∞ from VASP's finite field at one k-point, so the index and κ with our DFT code's ε∞ haven't been compared with measurements.", "properties": {"density": {"bar": "met", "least_change_taken_as_resolved": "12%"}, "Young's modulus": {"bar": "missed, with an error in a change of 21% (23% among films), against a bar of 11% and 64% for predicting no change", "least_change_taken_as_resolved": "26%"}, "refractive index": {"bar": "missed, with an error in a change of 4.1% among films, against a bar of 3.5% and 19% for predicting no change", "least_change_taken_as_resolved": "7%"}, "dielectric constant κ": {"bar": "missed, with an error in a change of 37% (45% among films), against a bar of 15% and 90% for predicting no change", "least_change_taken_as_resolved": "57%"}, "mean bond length": {"bar": "missed, with an error in a change of 2.7% among films, against a bar of 2% and 22% for predicting no change", "least_change_taken_as_resolved": "4%"}, "mean coordination number": {"bar": "missed, with an error in a change of 13% (15% among films), against a bar of 10% and 69% for predicting no change", "least_change_taken_as_resolved": "17%"}}}, "atoms_in_the_cell": {"Hf": 7, "In": 32, "O": 62}, "density_g_per_cm3": 7.375, "youngs_modulus_gpa": 117.976, "mean_coordination": 5.795, "mean_bond_length_angstrom": 2.162, "formation_energy_ev_per_atom": -2.174, "static_dielectric_constant": 17.034, "refractive_index": 2.142, "bulk_modulus_gpa": 114.113, "shear_modulus_gpa": 44.429, "electronic_dielectric_constant": 4.38, "hse06_gap_between_levels_at_gamma_ev": 2.611, "failures": [], "structure_from_the_learned_potential": {"cubic_cell_side_angstrom": 11.018, "positions_angstrom": {"Hf": [[3.609, 9.602, 2.45], [6.297, 0.086, 1.094], [2.705, 7.4, 8.759], [8.504, 8.397, 0.315], [7.272, 5.259, 0.756], [8.435, 9.385, 6.368], [3.682, 1.68, 7.05]], "In": [[4.317, 6.171, 3.085], [1.266, 1.193, 3.536], [7.51, 1.758, 6.337], [3.342, 1.246, 0.446], [5.186, 10.63, 5.113], [0.907, 2.05, 9.467], [9.182, 2.724, 1.165], [10.174, 3.712, 4.132], [5.509, 7.559, 6.135], [5.138, 7.925, 10.902], [1.907, 4.226, 5.015], [0.014, 8.986, 3.596], [1.21, 7.267, 1.105], [0.136, 0.403, 6.396], [2.28, 8.681, 5.781], [4.68, 2.1, 3.379], [8.504, 0.158, 3.518], [4.755, 4.515, 6.265], [9.861, 3.485, 7.437], [7.175, 4.624, 4.137], [8.838, 0.748, 9.236], [1.398, 4.106, 1.81], [4.057, 4.619, 0.22], [10.948, 8.716, 9.012], [2.94, 10.528, 8.977], [6.026, 10.126, 8.758], [10.992, 10.701, 0.734], [10.592, 6.534, 6.563], [6.102, 2.573, 9.243], [7.353, 8.119, 3.377], [10.393, 5.409, 9.851], [7.636, 6.606, 8.31]], "O": [[10.563, 10.996, 2.766], [10.882, 2.674, 2.361], [4.246, 8.906, 9.271], [2.471, 3.17, 0.144], [2.838, 5.732, 1.628], [10.399, 8.613, 1.385], [5.919, 4.202, 10.402], [9.035, 9.048, 4.303], [0.379, 3.877, 8.897], [4.376, 10.275, 0.586], [8.743, 7.401, 6.512], [1.875, 8.499, 2.606], [10.194, 1.516, 10.792], [5.142, 10.873, 2.947], [6.757, 9.383, 10.718], [1.207, 10.387, 4.914], [0.461, 2.212, 5.138], [7.982, 6.987, 1.708], [1.841, 9.171, 7.852], [8.026, 2.57, 8.249], [6.814, 0.823, 10.16], [2.351, 0.217, 2.078], [3.754, 1.195, 5.111], [4.636, 10.769, 7.228], [2.977, 3.56, 6.712], [5.539, 2.633, 7.2], [6.961, 6.787, 10.396], [0.645, 5.043, 3.536], [5.555, 5.052, 1.807], [4.088, 1.416, 9.312], [10.381, 1.484, 7.983], [7.61, 10.925, 7.619], [3.85, 6.365, 10.051], [9.229, 5.348, 8.094], [4.773, 7.944, 1.941], [8.5, 3.522, 5.419], [6.251, 6.546, 4.233], [6.617, 9.104, 5.173], [5.113, 1.919, 1.32], [1.611, 0.309, 10.447], [11.0, 4.601, 6.032], [9.599, 9.991, 10.236], [0.298, 5.518, 0.631], [9.12, 0.373, 5.528], [8.376, 4.308, 2.527], [3.505, 5.65, 4.888], [7.608, 9.735, 2.048], [3.905, 9.006, 4.508], [1.594, 8.336, 10.35], [7.851, 1.294, 1.846], [1.912, 0.986, 7.726], [6.778, 8.446, 7.722], [0.622, 7.646, 5.162], [2.647, 2.938, 3.258], [8.741, 4.265, 10.851], [5.441, 3.678, 4.462], [10.189, 9.655, 7.337], [9.457, 7.391, 9.849], [6.159, 5.759, 7.015], [0.781, 6.742, 8.322], [3.601, 7.391, 6.952], [6.681, 1.046, 4.601]]}}, "structure_relaxed_by_dft": {"cubic_cell_side_angstrom": 11.003, "positions_angstrom": {"Hf": [[3.599, 9.583, 2.437], [6.298, 0.092, 1.084], [2.702, 7.363, 8.742], [8.496, 8.39, 0.319], [7.265, 5.246, 0.769], [8.424, 9.372, 6.361], [3.674, 1.679, 7.047]], "In": [[4.294, 6.177, 3.091], [1.27, 1.19, 3.537], [7.486, 1.769, 6.325], [3.334, 1.245, 0.441], [5.177, 10.63, 5.098], [0.914, 2.05, 9.453], [9.173, 2.718, 1.152], [10.149, 3.716, 4.113], [5.513, 7.567, 6.144], [5.134, 7.899, 10.879], [1.894, 4.21, 5.013], [0.009, 8.977, 3.591], [1.208, 7.242, 1.107], [0.141, 0.402, 6.393], [2.283, 8.665, 5.767], [4.683, 2.117, 3.373], [8.494, 0.168, 3.516], [4.731, 4.527, 6.267], [9.853, 3.475, 7.415], [7.156, 4.64, 4.144], [8.829, 0.742, 9.226], [1.392, 4.095, 1.803], [4.055, 4.599, 0.229], [10.941, 8.704, 9.012], [2.934, 10.494, 8.97], [6.012, 10.113, 8.743], [10.997, 10.694, 0.741], [10.578, 6.526, 6.547], [6.103, 2.574, 9.228], [7.331, 8.117, 3.376], [10.382, 5.399, 9.827], [7.63, 6.589, 8.307]], "O": [[10.547, 10.983, 2.764], [10.867, 2.658, 2.356], [4.246, 8.87, 9.241], [2.453, 3.157, 0.129], [2.835, 5.72, 1.617], [10.394, 8.591, 1.388], [5.919, 4.196, 10.402], [9.019, 9.046, 4.3], [0.393, 3.875, 8.875], [4.364, 10.261, 0.567], [8.717, 7.378, 6.474], [1.882, 8.477, 2.607], [10.196, 1.518, 10.775], [5.138, 10.857, 2.932], [6.751, 9.372, 10.7], [1.212, 10.374, 4.905], [0.459, 2.215, 5.135], [7.974, 6.975, 1.72], [1.841, 9.143, 7.837], [8.022, 2.572, 8.24], [6.812, 0.831, 10.156], [2.332, 0.208, 2.06], [3.733, 1.203, 5.097], [4.619, 10.74, 7.206], [2.961, 3.559, 6.726], [5.53, 2.635, 7.188], [6.962, 6.779, 10.396], [0.643, 5.04, 3.52], [5.55, 5.048, 1.828], [4.09, 1.406, 9.29], [10.371, 1.478, 7.98], [7.59, 10.921, 7.601], [3.85, 6.329, 10.025], [9.217, 5.334, 8.075], [4.776, 7.94, 1.938], [8.478, 3.524, 5.406], [6.231, 6.552, 4.252], [6.612, 9.115, 5.171], [5.108, 1.922, 1.311], [1.608, 0.296, 10.426], [10.981, 4.595, 6.016], [9.583, 9.981, 10.249], [0.283, 5.5, 0.632], [9.104, 0.376, 5.529], [8.355, 4.295, 2.529], [3.477, 5.642, 4.884], [7.603, 9.726, 2.036], [3.905, 8.993, 4.49], [1.613, 8.319, 10.338], [7.839, 1.298, 1.841], [1.909, 0.976, 7.717], [6.796, 8.444, 7.715], [0.619, 7.638, 5.147], [2.645, 2.932, 3.241], [8.731, 4.263, 10.83], [5.429, 3.688, 4.472], [10.172, 9.64, 7.346], [9.441, 7.384, 9.831], [6.133, 5.761, 7.039], [0.783, 6.718, 8.312], [3.598, 7.364, 6.936], [6.672, 1.066, 4.575]]}}, "run_times": ["r²SCAN response to a field in our DFT code, 4 runs (101 to 104 atoms): 33 to 40 s each on one H100."]}